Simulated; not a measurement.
{"formula": "LaCo2SbAs", "space_group": "P4/nmm", "property": "relaxed structure and formation energy", "method": {"name": "r²SCAN", "program": "dft", "known_error": "On magnetic metals in our tests, it missed measured formation enthalpies by 0.08 eV per atom and volumes by 2% on average. Its competing phases and elements may have used any of our builds. Put on one zero, their energies agreed within 0.13 meV per atom in nine of ten, but about one magnetic run in fifty ended in another state."}, "notes": ["A learned potential took the relaxation's first steps, and DFT finished it. No distortion of lower symmetry was looked for, except any that an order of spins or orbitals brings, so the crystal may be unstable against one.", "The values with spin–orbit coupling rest on a further run, with no atom moved and the spins started along c. All the others leave it out.", "The hull is built from a list of measured and predicted phases of these elements, in the same method. Most of those were relaxed by a learned potential and then loosely by DFT, which in a few left the potential's cell as it was.", "In our tests the cohesive energies of 22 transition metals missed by 0.4 eV per atom on average, and a compound carries its elements' errors in proportion.", "The states at the Fermi level are averaged over about 0.1 eV.", "A label such as Co1 counts that element's sites, in the structure's order.", "Our list of phases has no other structure of this formula, so none was compared.", "r²SCAN puts the magnetic metals Cr, Fe and Co too low in energy beside many of their compounds, so one that has been made can seem unstable, most of all where that element is among its competing phases. In our tests, the formation energies of CoSb, Co₂P, Zr₂Co, HfCo₂, FeGe, FeSi and Cr₃Si lay about 0.1 to 0.2 eV per atom above measured ones, but those of Pt's alloys with Cr or Fe (CrPt₃, FePt, FePt₃ and Fe₃Pt) lay about as far below.", "r²SCAN can give a metal moments that are too large, or that the real one lacks, and can choose the wrong order."], "caution": "Some of these results are doubtful; see the notes after them.", "values": {"formation_energy_eV_per_atom": -0.636, "energy_above_hull_meV_per_atom": 137, "cohesive_energy_eV_per_atom": 4.4, "band_gap_eV": 0.0, "states_at_fermi_level_per_eV_per_atom": 0.41, "unenhanced_sommerfeld_coefficient_mJ_per_K2_per_mol_of_atoms": 0.97, "density_g_per_cm3": 8.1, "volume_Å3_per_atom": 18.6, "magnetic_order": "ferromagnetic", "kind_of_order_is_decided_in_this_method": false, "net_moment_μB_per_formula_unit": 1.37, "formation_energy_with_spin_orbit_eV_per_atom": -0.636, "band_gap_with_spin_orbit_eV": 0.0, "states_at_fermi_level_with_spin_orbit_per_eV_per_atom": 0.41, "dimensions_of_bonding": 3, "is_polar": false, "nearest_neighbours_Å": {"Co–As": 2.37, "Co–Sb": 2.58, "La–As": 3.15}, "neighbours": {"La": "4 As at 3.15 Å, 9 Co (1 at 3.24, 4 at 3.35 and 4 at 3.41 Å) and 4 Sb at 3.32 Å", "Co1": "4 Sb at 2.58 Å, 4 Co at 3.08 Å and 4 La at 3.41 Å", "Co2": "4 As at 2.37 Å, 1 Sb at 2.58 Å and 5 La (1 at 3.24 and 4 at 3.35 Å)", "Sb": "5 Co at 2.58 Å and 4 La at 3.32 Å", "As": "4 Co at 2.37 Å and 4 La at 3.15 Å [AsCo₄La₄ triangular dodecahedron]"}, "lowest_mixture_of_other_formulas": [{"formula": "LaAs", "space_group": "Fm-3m", "share_of_atoms": 0.4, "formation_energy_eV_per_atom": -1.838, "structure_is_from": "the Materials Project"}, {"formula": "Co", "share_of_atoms": 0.333}, {"formula": "CoSb3", "space_group": "Im-3", "share_of_atoms": 0.267, "formation_energy_eV_per_atom": -0.142, "structure_is_from": "the Materials Project"}], "energy_above_that_mixture_meV_per_atom": 137}, "structure": {"origin_choice": 2, "cell": {"a": 4.349, "c": 9.833}, "sites": [["La", "2c", 0.25, 0.25, 0.2677], ["Co", "2a", 0.75, 0.25, 0], ["Co", "2c", 0.25, 0.25, 0.5971], ["Sb", "2c", 0.25, 0.25, 0.8593], ["As", "2b", 0.75, 0.25, 0.5]], "relaxed_in": "r²SCAN", "before_relaxation": {"source": "a calculated one from the Open Quantum Materials Database", "space_group": "P4/nmm", "origin_choice": 2, "cell": {"a": 4.345, "c": 9.771}, "sites": [["La", "2c", 0.25, 0.25, 0.2641], ["Co", "2a", 0.75, 0.25, 0], ["Co", "2c", 0.25, 0.25, 0.6006], ["Sb", "2c", 0.25, 0.25, 0.8634], ["As", "2b", 0.75, 0.25, 0.5]]}}, "notes_on_the_results": {"notes": ["Through its 4 As, La shares a face with 1 Co, edges with 4 La and 4 Co, and corners with 4 La (La–As–La 87°) and 4 Co. Through its 4 As, Co2 shares a face with 1 La, edges with 4 La and 4 Co, and corners with 4 La and 4 Co (Co–As–Co 133°). That count leaves out Sb.", "The formation energy is relative to double hcp La, ferromagnetic fcc Co (lower in r²SCAN than its usual form), rhombohedral Sb and black As (not its usual form).", "The magnetic order is undecided, since the lowest states are too close to rank with confidence.", "A distortion to a lower symmetry strains the crystal by up to 1.1%, which is averaged out in the structure that is given."]}, "run_times": {"relaxation_and_ground_state": ["The learned potential PET-OMat, first guess at the structure, which DFT may not use (10 atoms): 9 s on 4 vCPUs (Intel Xeon).", "r²SCAN single point, 7 runs (10 atoms): from 9 s (192 k-points, light settings) to 40 s (192 k-points, spin-polarised, light settings) on 4 vCPUs (AMD EPYC), summing to 2.3 min.", "r²SCAN single point, 13 runs (spin-polarised): from 14 s (20 atoms, 98 k-points, light settings) to 45 s (20 atoms, 243 k-points) on 16 vCPUs (AMD EPYC), summing to 4.8 min.", "r²SCAN relaxation, 6 runs (spin-polarised): from 17 s (10 atoms, 196 k-points, 5 steps) to 53 s (20 atoms, 243 k-points, 3 steps) on 16 vCPUs, summing to 3.9 min.", "r²SCAN single point with band energies (10 atoms, 486 k-points, bands at 213 k-points, spin-polarised): 41 s on 16 vCPUs (AMD EPYC).", "r²SCAN single point with density of states (10 atoms, 147 k-points, 1,176-point k-mesh for the density of states, spin-polarised): 19 s on 16 vCPUs (AMD EPYC).", "r²SCAN+SOC single point with density of states (10 atoms, 147 k-points, 1,176-point k-mesh for the density of states): 68 s on 16 vCPUs (AMD EPYC).", "Together these used 3.0 vCPU-hours."]}}